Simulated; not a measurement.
{"formula": "ScCu5Zn7", "space_group": "Imm2", "property": "orbital make-up of the electronic states", "method": {"name": "r²SCAN, with Löwdin's projections of the states", "program": "our DFT code", "known_error": "In our tests on 61 crystals, our DFT code and VASP agreed within 0.05 eV on a centre and 1 point on a share nine times in ten, but another choice of orbitals often changes a share by 10 to 60% of itself, and typically moves a centre by 0.1 eV, or by 0.3 for an early metal's d and 0.7 for a metal's p."}, "notes": ["Our DFT code projects the states on free atoms' orbitals, made orthogonal by Löwdin's method, and our own script averages over energy, so counts and shares are approximate.", "A shell's centre is the mean energy of the middle 80% of its filled states, over all its element's atoms, and its marks are the means around their 10% and 90% points. Its count includes its share of the bonds, so a formally empty shell has one too.", "In our tests against measurement (in arXiv:1505.05245 and arXiv:2007.11150), r²SCAN put the d states of Zn and Cd 1.6 to 3.2 eV too high.", "Energies are from the Fermi level, and states are counted down to −12 eV, or −17 for Sc 3d and Zn 3d. A shell may have gaps between its marks, so its centre is a mean and needn't be a level. Weight in a distant band can pull a mark far out, and the centre too.", "Densities of states are of both spins, and are converged to about 5%, except beside narrow peaks and in dips. Those at the Fermi level are averaged over about 0.1 eV, so beside a steep edge they take in its tail.", "The d shell of Sc is wide enough to take in part of the neighbours' states, so its weight in the filled states and at the Fermi level can be too high."], "caution": "Some of these results are doubtful; see the notes after them.", "values": {"filled_shells": {"Sc 3d": {"electrons_per_atom": 2.1, "centre_eV": -1.81, "lower_mark_eV": -5.9, "upper_mark_eV": -0.1}, "Cu 3d": {"electrons_per_atom": 9.8, "centre_eV": -3.36, "lower_mark_eV": -4.5, "upper_mark_eV": -2.3}, "Zn 3d": {"electrons_per_atom": 10.0, "centre_eV": -7.57, "lower_mark_eV": -8.1, "upper_mark_eV": -7.0}}, "states_at_the_fermi_level_per_eV_per_atom": 0.41, "mean_states_per_eV_per_atom_in_ranges_from_the_fermi_level": {"−1.5 to 0 eV": 0.37, "−0.3 to 0 eV": 0.39, "0 to 0.3 eV": 0.42, "0 to 1.5 eV": 0.33}, "shares_at_the_fermi_level_percent": {"Sc 3d": 31, "Cu 3d": 10, "Zn 3d": 1, "the rest": 58}, "states_at_the_fermi_level_per_eV_per_atom_of_its_element": {"Sc 3d": 1.65, "Cu 3d": 0.1, "Zn 3d": 0.009}}, "structure": {"cell": {"a": 4.892, "b": 8.543, "c": 8.49}, "sites": [["Sc", "2a", 0, 0, 0], ["Cu", "2b", 0, 0.5, 0.2892], ["Cu", "8e", 0.2487, 0.2496, 0.7602], ["Zn", "2a", 0, 0, 0.3493], ["Zn", "2a", 0, 0, 0.6607], ["Zn", "2b", 0, 0.5, 0.7249], ["Zn", "4d", 0, 0.293, 0.5071], ["Zn", "4d", 0, 0.3467, 0.0138]], "relaxed_in": "r²SCAN", "starting_structure": "a calculated one from the Alexandria database"}, "ground_state": {"method": "r²SCAN", "program": "our DFT code", "energy_above_hull_meV_per_atom": 6, "magnetic_order": "none"}, "notes_on_the_results": {"notes": ["Within 1.5 eV of the Fermi level the density of states, per eV and atom and averaged over about 0.1 eV, is highest (0.44) at +0.25 eV. Within 1.5 eV of the Fermi level it is lowest (0.22) at +1.05 eV.", "The rest of the states lies in shells that aren't named, such as most elements' outer s, or in no orbital, as between the atoms. At the Fermi level it is so large that the named shells are a poor description. Most metals' empty p shells aren't projected on, so their neighbours' counts and shares take in part of that weight."]}, "run_times": {"this_property": ["Our DFT code, r²SCAN single point with density of states (13 atoms, 9×9×9 k-mesh, 16×16×16 k-mesh for the density of states): 4.1 min on 16 vCPUs (Intel Xeon)."]}}